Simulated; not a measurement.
{"formula": "Y5Ru2Sb", "space_group": "I4/mcm", "property": "optical response and colour of a metal", "method": {"name": "r²SCAN", "program": "dft", "known_error": "In our tests on 21 metals, its reflectance near 633 nm missed the measured one by 4 percentage points in the median, but by 19 to 28 in copper, TiN and AuAl₂, and in an earlier test by 38 in VN."}, "notes": ["The spectrum is that of independent particles, without local fields or spin–orbit coupling. The free electrons' damping isn't calculated, but taken as 0.1 eV. The transitions between bands are smeared by 0.1 eV, and their lifetimes, which would smooth peaks and dips, are left out.", "A reflectance is a flat surface's at normal incidence, and the colour is that of its mirror reflection in daylight. They and ε are means over polarisations. The film is free-standing and has that mean ε, and the sunlight is AM1.5G. The sphere is far smaller than the wavelength, and a value for a range is a mean over photon energy.", "The lowest plasmon is taken as the first energy at which ε₁ rises through zero with an ε₂ under 2, or under 5 if that zero is sharp. The strongest peak of energy loss can lie far higher. Over 8 eV ε₁ often grazes zero, so the plasmon can be many eV wide, and another zero could have counted. Its energy hasn't been tested against measurement."], "values": {"unscreened_plasma_energy_of_free_electrons_eV": 2.48, "least_unscreened_plasma_energy_over_polarisations_eV": 2.29, "polarisation_of_plasmon_and_onset": "along c", "lowest_plasmon_eV": 12.34, "interband_onset_eV": null, "reflectance_percent": {"450 nm": 49, "550 nm": 51, "633 nm": 54, "650 nm": 54}, "permittivity_at_633_nm": {"ε1": 0.24, "ε2": 20}, "interband_ε2": {"0.5 eV": 53, "0.75 eV": 42, "1 eV": 30, "1.25 eV": 27, "1.5 eV": 26, "2 eV": 20, "3 eV": 14, "5 eV": 7.3}, "colour_CIELAB": {"L*": 77, "a*": 2, "b*": 3, "C*": 3}, "sunlight_absorbed_by_an_opaque_piece_percent": 44, "daylight_through_a_10_nm_film_percent": 26, "width_of_hyperbolic_range_eV": 0.0, "absorption_of_a_small_sphere_in_water_um2_per_um3": {"400 to 700 nm": 16, "700 to 1350 nm": 5.3}, "mean_interband_ε2_from_800_to_2500_nm": 35}, "structure": {"cell": {"a": 7.713, "c": 13.535}, "sites": [["Y", "4c", 0, 0, 0], ["Y", "16l", 0.1576, 0.6576, 0.1348], ["Ru", "8h", 0.3614, 0.8614, 0], ["Sb", "4a", 0, 0, 0.25]], "relaxed_in": "r²SCAN", "starting_structure": "a calculated one from the Alexandria database"}, "ground_state": {"method": "r²SCAN", "program": "dft", "energy_above_hull_meV_per_atom": 31, "magnetic_order": "none"}, "notes_on_the_results": {"notes": ["The free electrons' plasma energy is 2.48 eV (2.3 across c and 2.8 along c). The plasmon is given for light polarised along c, where the crystal conducts best. That polarisation's ε₁ first rises through zero at 1.11 eV, but with an ε₂ of 22 that is too damped to count as a plasmon. The lowest zero that is sharp, or has little loss, is the plasmon at 12.34 eV.", "For light polarised along c, the ε₂ of the transitions between bands is already over 1 at 0.3 eV, the lowest energy that is looked at, so no onset is given. A clear window, in which it stays under 1 just above the plasmon, is looked for only where the plasmon lies under 5 eV.", "At 633 nm, by axis, ε is −0.87 + 21i across c and 2.5 + 19i along c. Depending on the polarisation, it reflects 55% across c and 51% along c, a contrast of 4 points.", "The absorption of a small sphere of it in water has no strong, clear peak between 0.5 and 5 eV, but rises to 70 μm² per μm³ by 5 eV. The sphere's plasmon needs ε₁ near −3.5 and a small ε₂.", "From 1.55 eV to 2.61 eV, ε₁ is negative for one polarisation and positive for another, and that is the widest of several such stretches. But to count as hyperbolic it has to be larger in size than ε₂ in both, and no such range is 0.05 eV wide. Within that stretch it comes nearest at 2.24 eV, where ε is −2.1 + 16i across c and 2.1 + 16i along c."]}, "run_times": {"this_property": ["r²SCAN single point with independent-particle optics (16 atoms, 144 k-points, 36-point k-mesh for the optics, 285 bands, k·p interpolation between the k-points): 2.2 min on 4 vCPUs (AMD EPYC)."]}}